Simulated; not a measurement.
{"material": "amorphous SiO₂/largely crystalline HfO₂ with an oxide layer of 75% Al and 25% W", "family": "dipole layers between amorphous silica and largely crystalline hafnia", "design": {"dopant": "W", "codopant": "Al", "share": 75}, "added_cations_1e14_per_cm2": {"Al": 5.44, "W": 1.81}, "method": "Learned potentials made this structure. NEP89 quenched the two films, and PET-MAD relaxed them, and then, with every mass set to 25 u, melted the middle of the stack at 5000 K, held it at 3200 K for 4.5 ps, cooled it to 1400 K in 9 ps and then to 100 K, and relaxed it. r²SCAN at 500 eV (PAW, Γ point, dipole correction) then relaxed it for up to 12 steps, towards 0.12 eV/Å. Atoms tagged 0 stayed where the potentials put them, and those tagged 2 moved as one body. The undoped stacks' and crystalline oxides' values were calculated beforehand in the DFT code, with the same PAW files. A threshold shift is the vacuum step of a blank, which is the same stack with a layer of HfO₂, less this stack's.", "check_against_measurements": "This method missed its check: for six elements, differences between mean shifts were 0.32 V off, where 0.25 was allowed and predicting no change gives 0.44. That supports a large change's direction, and not its size. The other quantities are unchecked. Measured with Al alone, in other stacks: +40 mV for each 10¹⁴/cm² (Suarez-Segovia et al., IEEE Electron Device Letters), and +0.12 V for 0.56 nm of its oxide (Zheng et al., IEEE Transactions on Electron Devices, 2022). No measured shift was compared for W.", "limits": "There is no silicon channel, gate metal or fixed charge, and the layer was put at the interface by hand. The potentials have no explicit long-range electrostatics. PET-MAD's energies favour large dipoles more than r²SCAN's do, so it probably exaggerates differences between layers. The slab's free faces can set its gap. The melt's height is fixed by an assumed volume for each oxide, which the added thickness mostly repeats.", "note": "This is one small glass. Its step scatters from glass to glass by 0.6 to 1.2 V, depending on the layer, so only the mean of many is a prediction. A state's shares are as the DFT code divides it among the atoms, and another division would give other shares.", "zero_of_the_shifts": "The blank only adds HfO₂ to HfO₂, which should shift nothing, yet its vacuum step lies 0.26 ± 0.05 V from that of the stack with no layer, for an unknown cause. So the zero of these shifts is unsure by about that much, and those from the blank were mostly more negative than the measured ones.", "threshold_shift_of_all_cells_V": {"mean": 0.065, "standard_error": 0.077, "cells": 125, "mean_from_the_stack_with_no_layer": 0.329}, "r2SCAN": {"vacuum_step_hafnia_less_silica_eV": -3.39, "slab_gap_eV": 3.046, "highest_filled_state_shares": {"O": 0.96, "Si": 0.03, "Hf": 0.0, "Al": 0.0, "W": 0.0}, "lowest_empty_state_shares": {"O": 0.39, "Si": 0.0, "Hf": 0.12, "Al": 0.0, "W": 0.49}, "threshold_shift_V": 1.391, "largest_force_left_eV_per_angstrom": 0.056, "dopants": {"Al": {"effective_coordination_number": 4.01, "oxygen_bond_angstrom": 1.765, "share_of_its_oxygens_on_Si": 0.21, "share_of_its_oxygens_on_Hf": 0.53}, "W": {"effective_coordination_number": 4.85, "oxygen_bond_angstrom": 1.859, "share_of_its_oxygens_on_Si": 0.0, "share_of_its_oxygens_on_Hf": 0.73}}, "Si_O_Si_bridges": 46, "oxygens_on_one_Si": 4, "O_O_bonds": 0}, "HSE06_on_that_structure": {"vacuum_step_hafnia_less_silica_eV": -3.541, "slab_gap_eV": 4.224}, "structure_from_the_learned_potentials": {"cell_angstrom": [10.5, 10.5, 29.0], "elements": "O O O O Si O O Si O O O Si O O Si O O Si O O O O O O O O O O Si O Si O Si O O Si O Si O O O O Si O Si O O Si O O Si Si Si O O Si O O O O O Si Si O Si Si O Si Si Si O O O O O O O O O O O Hf Hf O Hf Hf O O O O O O O O O O O O O Hf O Hf O Hf O O O Hf O O O O Hf O O O O O Hf O Hf O Hf Hf Hf Hf Hf Hf Hf Hf O O O Hf Hf O O Hf O O O Hf O Hf Al O O O W O O W O Al O O O Al Al Al Al O O O O O O", "tags": "10111101010011110011001101001001100010001001010101010111000000010100100111211111222121211122212122222212121112221111221211211111212212222222111211111111111111111111111", "positions_angstrom": [[1.101, 1.808, 10.015], [8.316, 8.392, 5.454], [5.932, 1.278, 12.496], [1.25, 10.26, 12.579], [1.628, 2.598, 11.345], [9.019, 4.814, 12.305], [6.318, 6.711, 5.276], [4.03, 3.631, 10.334], [1.421, 1.264, 5.53], [6.612, 0.756, 10.119], [6.534, 1.057, 5.954], [5.37, 5.598, 5.967], [4.43, 9.697, 10.36], [4.377, 4.812, 9.277], [8.675, 8.859, 11.416], [0.266, 2.986, 12.127], [9.181, 1.003, 5.596], [1.27, 0.757, 8.826], [8.098, 10.21, 12.091], [8.215, 2.286, 11.714], [0.269, 9.429, 5.73], [5.67, 9.144, 5.762], [8.261, 7.53, 12.248], [3.482, 7.452, 9.166], [2.613, 5.385, 7.57], [6.701, 5.613, 11.736], [7.86, 4.992, 8.132], [8.038, 2.604, 7.312], [5.155, 5.673, 12.196], [3.978, 0.631, 5.73], [2.709, 4.539, 6.186], [8.92, 6.145, 10.102], [3.812, 8.17, 10.602], [3.137, 3.019, 6.484], [5.168, 0.045, 8.028], [8.206, 8.943, 8.355], [1.36, 9.893, 9.705], [0.126, 0.5, 6.113], [1.202, 4.577, 5.594], [2.591, 0.856, 7.9], [2.436, 3.789, 10.609], [9.595, 8.329, 7.776], [6.825, 8.054, 6.037], [4.651, 7.067, 11.448], [2.78, 1.459, 6.399], [4.391, 2.055, 9.866], [8.992, 4.563, 5.792], [8.226, 6.048, 11.595], [10.44, 6.802, 5.802], [2.607, 1.989, 12.473], [10.389, 5.257, 6.275], [1.207, 9.357, 11.254], [3.793, 6.082, 8.411], [10.255, 8.69, 11.286], [9.468, 3.66, 9.915], [7.224, 1.014, 11.608], [3.939, 5.173, 5.299], [8.042, 10.459, 7.789], [7.034, 8.044, 7.666], [0.086, 0.824, 7.725], [4.993, 6.322, 7.368], [9.786, 8.22, 6.16], [7.77, 4.099, 6.782], [8.046, 8.854, 9.925], [9.235, 4.966, 9.001], [5.085, 0.536, 9.599], [6.305, 4.276, 6.124], [5.329, 0.082, 6.405], [9.337, 3.417, 11.526], [7.97, 1.132, 6.677], [10.423, 5.112, 7.909], [2.417, 8.296, 11.402], [0.298, 9.748, 17.615], [4.441, 3.451, 20.124], [5.764, 7.051, 23.67], [10.12, 7.08, 20.035], [7.148, 0.517, 19.792], [7.141, 3.139, 19.534], [4.698, 4.174, 11.702], [7.168, 7.219, 20.01], [8.526, 1.8, 21.908], [1.806, 8.796, 23.296], [4.393, 0.048, 22.197], [9.702, 0.09, 20.118], [9.64, 3.55, 22.197], [8.721, 1.72, 19.312], [5.805, 5.294, 21.714], [7.203, 3.843, 16.244], [6.689, 6.734, 16.737], [9.79, 5.618, 15.516], [8.206, 7.046, 23.723], [2.954, 0.047, 23.721], [3.277, 5.298, 21.909], [4.96, 8.369, 18.445], [0.513, 7.049, 23.668], [3.155, 1.531, 18.557], [5.764, 3.547, 23.672], [0.556, 8.796, 21.712], [2.954, 3.547, 23.724], [1.806, 5.297, 23.296], [8.205, 0.047, 23.721], [7.058, 8.796, 23.298], [2.178, 8.115, 18.973], [1.806, 1.795, 23.297], [0.793, 5.453, 17.625], [0.554, 5.298, 21.71], [8.883, 10.155, 15.549], [0.45, 8.956, 19.478], [5.198, 5.671, 18.939], [3.277, 1.799, 21.908], [8.528, 8.797, 21.907], [8.526, 5.298, 21.906], [8.094, 5.444, 16.627], [4.772, 5.727, 13.757], [10.488, 3.057, 15.803], [9.81, 3.416, 20.131], [8.205, 3.549, 23.724], [5.804, 1.789, 21.715], [3.309, 9.701, 18.7], [0.554, 1.788, 21.712], [6.914, 5.282, 19.843], [8.496, 1.298, 17.355], [7.057, 1.796, 23.299], [6.497, 9.065, 19.618], [10.35, 0.79, 16.516], [0.108, 5.193, 19.492], [5.513, 1.853, 19.385], [3.192, 1.753, 16.459], [4.391, 3.549, 22.201], [1.503, 1.959, 19.761], [2.954, 7.047, 23.722], [5.805, 8.795, 21.714], [3.5, 10.187, 16.76], [9.643, 0.048, 22.195], [7.057, 5.297, 23.299], [3.277, 8.797, 21.907], [0.514, 3.549, 23.666], [4.392, 7.049, 22.198], [5.764, 0.048, 23.67], [0.513, 0.048, 23.668], [0.25, 1.843, 18.291], [3.6, 4.372, 18.365], [5.984, 1.014, 17.447], [9.643, 7.048, 22.195], [5.313, 1.281, 14.045], [3.514, 7.813, 15.158], [3.915, 0.128, 14.147], [4.591, 2.452, 15.198], [7.284, 10.344, 16.389], [8.617, 5.248, 18.568], [1.843, 10.451, 19.97], [0.779, 4.631, 15.97], [2.342, 3.538, 16.862], [5.164, 6.831, 17.541], [2.026, 5.228, 14.816], [5.966, 9.368, 15.592], [3.941, 5.778, 16.791], [2.264, 0.7, 13.579], [6.07, 2.552, 16.321], [3.626, 6.12, 15.006], [4.18, 9.324, 15.344], [1.892, 4.028, 19.554], [4.919, 3.106, 17.64], [1.626, 1.063, 15.288], [7.526, 9.271, 17.841], [4.719, 10.424, 20.036], [6.758, 1.308, 15.138]]}, "structure_after_r2SCAN": {"cell_angstrom": [10.5, 10.5, 29.0], "elements": "O O O O Si O O Si O O O Si O O Si O O Si O O O O O O O O O O Si O Si O Si O O Si O Si O O O O Si O Si O O Si O O Si Si Si O O Si O O O O O Si Si O Si Si O Si Si Si O O O O O O O O O O O Hf Hf O Hf Hf O O O O O O O O O O O O O Hf O Hf O Hf O O O Hf O O O O Hf O O O O O Hf O Hf O Hf Hf Hf Hf Hf Hf Hf Hf O O O Hf Hf O O Hf O O O Hf O Hf Al O O O W O O W O Al O O O Al Al Al Al O O O O O O", "tags": "10111101010011110011001101001001100010001001010101010111000000010100100111211111222121211122212122222212121112221111221211211111212212222222111211111111111111111111111", "positions_angstrom": [[1.084, 1.826, 9.995], [8.316, 8.392, 5.454], [5.955, 1.329, 12.298], [1.285, 10.332, 12.52], [1.653, 2.679, 11.248], [8.985, 4.8, 12.314], [6.318, 6.711, 5.276], [4.067, 3.642, 10.284], [1.421, 1.264, 5.53], [6.699, 0.749, 10.022], [6.534, 1.057, 5.954], [5.37, 5.598, 5.967], [4.474, 9.722, 10.359], [4.441, 4.839, 9.267], [8.694, 8.833, 11.419], [0.336, 3.087, 12.096], [9.181, 1.003, 5.596], [1.27, 0.757, 8.826], [8.091, 10.182, 12.081], [8.328, 2.226, 11.712], [0.269, 9.429, 5.73], [5.67, 9.144, 5.762], [8.261, 7.502, 12.25], [3.466, 7.462, 9.153], [2.613, 5.385, 7.57], [6.72, 5.592, 11.553], [7.86, 4.992, 8.132], [8.038, 2.604, 7.312], [5.204, 5.696, 12.091], [3.978, 0.631, 5.73], [2.709, 4.539, 6.186], [8.988, 6.158, 10.098], [3.836, 8.202, 10.563], [3.137, 3.019, 6.484], [5.168, 0.045, 8.028], [8.206, 8.943, 8.355], [1.347, 9.895, 9.702], [0.126, 0.5, 6.113], [1.202, 4.577, 5.594], [2.591, 0.856, 7.9], [2.459, 3.836, 10.471], [9.595, 8.329, 7.776], [6.825, 8.054, 6.037], [4.69, 7.097, 11.393], [2.78, 1.459, 6.399], [4.448, 2.072, 9.839], [8.992, 4.563, 5.792], [8.247, 6.039, 11.549], [10.44, 6.802, 5.802], [2.68, 2.094, 12.341], [10.389, 5.257, 6.275], [1.224, 9.361, 11.242], [3.793, 6.082, 8.411], [10.28, 8.68, 11.349], [9.458, 3.661, 9.914], [7.296, 1.0, 11.512], [3.939, 5.173, 5.299], [8.042, 10.459, 7.789], [7.034, 8.044, 7.666], [0.086, 0.824, 7.725], [4.993, 6.322, 7.368], [9.786, 8.22, 6.16], [7.77, 4.099, 6.782], [8.083, 8.826, 9.93], [9.235, 4.966, 9.001], [5.136, 0.552, 9.577], [6.305, 4.276, 6.124], [5.329, 0.082, 6.405], [9.369, 3.428, 11.518], [7.97, 1.132, 6.677], [10.423, 5.112, 7.909], [2.459, 8.332, 11.402], [0.39, 9.982, 17.328], [4.5, 3.689, 19.843], [5.831, 7.296, 23.37], [10.177, 7.32, 19.744], [7.218, 0.766, 19.51], [7.203, 3.388, 19.234], [4.678, 4.192, 11.689], [7.244, 7.466, 19.721], [8.594, 2.044, 21.608], [1.874, 9.041, 22.996], [4.46, 0.292, 21.897], [9.769, 0.33, 19.825], [9.707, 3.794, 21.897], [8.782, 1.968, 19.018], [5.872, 5.539, 21.414], [7.287, 4.074, 16.009], [6.741, 6.961, 16.507], [9.902, 5.858, 15.263], [8.273, 7.29, 23.423], [3.021, 0.292, 23.421], [3.344, 5.542, 21.609], [5.02, 8.584, 18.202], [0.58, 7.294, 23.368], [3.24, 1.756, 18.303], [5.831, 3.792, 23.372], [0.623, 9.04, 21.412], [3.021, 3.792, 23.424], [1.873, 5.542, 22.996], [8.272, 0.291, 23.421], [7.126, 9.041, 22.998], [2.241, 8.322, 18.715], [1.874, 2.04, 22.997], [0.907, 5.669, 17.35], [0.622, 5.542, 21.41], [8.959, 10.378, 15.264], [0.516, 9.186, 19.182], [5.247, 5.91, 18.69], [3.344, 2.043, 21.608], [8.596, 9.041, 21.608], [8.593, 5.543, 21.606], [8.159, 5.698, 16.307], [4.916, 5.804, 13.675], [10.557, 3.271, 15.518], [9.855, 3.669, 19.834], [8.272, 3.793, 23.424], [5.872, 2.034, 21.415], [3.374, 9.909, 18.448], [0.621, 2.033, 21.412], [6.988, 5.532, 19.534], [8.558, 1.531, 17.073], [7.124, 2.04, 22.999], [6.574, 9.311, 19.319], [10.418, 1.022, 16.232], [0.162, 5.434, 19.178], [5.574, 2.094, 19.092], [3.291, 1.968, 16.219], [4.458, 3.793, 21.901], [1.573, 2.179, 19.472], [3.021, 7.292, 23.422], [5.872, 9.04, 21.414], [3.584, 10.383, 16.528], [9.71, 0.293, 21.895], [7.124, 5.542, 22.999], [3.344, 9.042, 21.607], [0.581, 3.794, 23.366], [4.459, 7.294, 21.898], [5.831, 0.293, 23.37], [0.58, 0.292, 23.368], [0.315, 2.072, 18.013], [3.639, 4.61, 18.102], [6.036, 1.261, 17.173], [9.71, 7.293, 21.895], [5.337, 1.507, 13.816], [3.618, 8.007, 14.923], [3.976, 0.332, 13.98], [4.654, 2.697, 14.945], [7.361, 10.596, 16.094], [8.689, 5.505, 18.245], [1.907, 10.671, 19.698], [0.868, 4.837, 15.687], [2.404, 3.74, 16.596], [5.212, 7.054, 17.288], [2.11, 5.435, 14.528], [6.053, 9.593, 15.328], [3.969, 6.013, 16.571], [2.317, 0.821, 13.426], [6.131, 2.802, 16.058], [3.696, 6.311, 14.785], [4.274, 9.516, 15.126], [1.944, 4.245, 19.302], [4.965, 3.357, 17.362], [1.703, 1.26, 15.102], [7.596, 9.527, 17.562], [4.791, 10.663, 19.757], [6.828, 1.56, 14.877]]}, "run_times": ["melt and quench of 2 cells with the learned potential PET-MAD, 64 runs (167 atoms): 2,477 to 5,431 s each on 4 vCPUs (AMD EPYC, Intel Xeon).", "r²SCAN relaxation, 128 runs (167 atoms): 90 to 1,024 s each on 16 vCPUs (AMD EPYC, Intel Xeon).", "HSE06 single point, 4 runs (167 atoms): 403 to 511 s each on 16 vCPUs (AMD EPYC)."]}